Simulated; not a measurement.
{"formula": "Tl3Al7S12", "space_group": "P2_1", "property": "effective masses", "method": {"name": "r²SCAN without spin–orbit coupling or phonons, as the bare bands' conductivity masses, averaged over each edge's carriers at 300 K", "program": "The DFT code and BoltzTraP2 26.3.1", "known_error": "Without spin–orbit coupling, masses in compounds of Tl, Pb, Bi, Po or At can be far off, and in our tests on two lead chalcogenides were about four times the measured ones or more."}, "notes": ["A carrier's mass is the harmonic mean over directions.", "The distance to the next band is the least at one k-point, among the states within 0.1 eV of the edge.", "Spin–orbit coupling on its heavy atoms can change the masses markedly.", "Coordinates of k are in the reciprocal axes of the conventional cell.", "The remaining notes are on the crystal's structure and ground state.", "The gap in r²SCAN is typically 20 to 30% too narrow, by our tests.", "With spin–orbit coupling a gap in r²SCAN is usually too narrow, so it needn't be nearer the real one than the gap without."], "caution": "The crystal's structure or ground state is in some doubt; see the notes after the results.", "values": {"electron_mass_mₑ": 2.2, "electron_masses_by_direction_mₑ": {"along b": 1.7, "along c": 1.8, "normal to the bc plane": 4.4}, "electron_density_of_states_mass_mₑ": 2.9, "effective_density_of_conduction_states_at_300_K_per_cm3": 1.2e+20, "conduction_bottom_at": "near k = (0.15, 0, 0.09)", "distance_to_the_next_conduction_band_eV": 0.01, "hole_mass_mₑ": 1.5, "hole_masses_by_direction_mₑ": {"at 13° from c": 0.68, "along b": 3.3, "at 13° from the normal to the bc plane": 4.4}, "hole_density_of_states_mass_mₑ": 2.0, "effective_density_of_valence_states_at_300_K_per_cm3": 6.8e+19, "valence_top_at": "zone-boundary point k = (0.5, 0, −0.5)", "distance_to_the_next_valence_band_eV": 0.0}, "structure": {"cell": {"a": 9.133, "b": 12.47, "c": 9.648, "beta": 96.08}, "sites": [["Tl", "2a", 0.0377, 0, 0.0213], ["Tl", "2a", 0.1213, 0.7761, 0.2692], ["Tl", "2a", 0.3811, 0.2734, 0.6659], ["Al", "2a", 0.0197, 0.2867, 0.3001], ["Al", "2a", 0.0317, 0.033, 0.4708], ["Al", "2a", 0.2887, 0.5139, 0.3072], ["Al", "2a", 0.3047, 0.6205, 0.6791], ["Al", "2a", 0.3326, 0.9203, 0.6744], ["Al", "2a", 0.3696, 0.2617, 0.1404], ["Al", "2a", 0.4795, 0.5149, 0.0206], ["S", "2a", 0.0493, 0.4689, 0.3261], ["S", "2a", 0.0723, 0.209, 0.5067], ["S", "2a", 0.1244, 0.2412, 0.1097], ["S", "2a", 0.1385, 0.4932, 0.7068], ["S", "2a", 0.2256, 0.7763, 0.7723], ["S", "2a", 0.2469, 0.9528, 0.4535], ["S", "2a", 0.2713, 0.5796, 0.0921], ["S", "2a", 0.328, 0.0574, 0.8223], ["S", "2a", 0.3555, 0.6443, 0.4581], ["S", "2a", 0.4283, 0.3614, 0.3419], ["S", "2a", 0.4706, 0.3403, 0.9686], ["S", "2a", 0.4735, 0.0937, 0.1879]], "relaxed_in": "r²SCAN", "starting_structure": "a calculated one from the Materials Project"}, "ground_state": {"method": "r²SCAN", "program": "dft", "energy_above_hull_meV_per_atom": 0, "magnetic_order": "none"}, "notes_on_the_results": {"notes": ["The remaining notes are on the crystal's structure and ground state.", "The ground state's band edges weren't searched for again with spin–orbit coupling, so its gap with that may be too wide."]}, "run_times": {"this_property": ["r²SCAN single point with band energies, 7 runs (44 atoms, 8 k-points): from 11 s (bands at 1 k-point) to 5.0 min (bands at 320 k-points) on 16 vCPUs (AMD EPYC), summing to 21 min.", "BoltzTraP2, band interpolation and Boltzmann transport (44 atoms, 8 bands, 531 irreducible k-points): 7 s on 4 vCPUs (AMD EPYC).", "Together these used 5.5 vCPU-hours."]}}